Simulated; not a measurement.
{"formula": "BaLaAuS3", "space_group": "Cmcm", "property": "spin–orbit splittings at the band edges", "method": {"name": "r²SCAN with spin–orbit coupling", "program": "dft", "known_error": "In our tests on 11 semiconductors with no atom heavier than tellurium, r²SCAN's split-off energies were typically 5% under the measured ones (in Carrier and Wei, arXiv:cond-mat/0403409), while its gaps are usually too narrow, and its spin splittings have had only one test against measurement (Sakano et al., arXiv:1205.3005)."}, "notes": ["The bands, and so the gap, were made self-consistent with spin–orbit coupling, with no atom moved.", "The crystal has an inversion, which with time reversal keeps every level twofold, so no band's spins are split.", "Coordinates of k are in the reciprocal axes of the conventional cell.", "The remaining notes are on the crystal's structure and ground state.", "The gap in r²SCAN+rVV10 is typically 20 to 30% too narrow, by our tests."], "structure": {"cell": {"a": 4.206, "b": 13.653, "c": 10.687}, "sites": [["Ba", "4c", 0, 0.2531, 0.25], ["La", "4a", 0, 0, 0], ["Au", "4c", 0, 0.5342, 0.25], ["S", "4c", 0, 0.9215, 0.25], ["S", "8f", 0, 0.3591, 0.5608]], "relaxed_in": "r²SCAN+rVV10", "starting_structure": "a calculated one, made by putting other elements into a structure from the Materials Project or the Crystallography Open Database and relaxing it with the learned potential PET-OMat"}, "values": {"r²SCAN_gap_without_the_coupling_eV": 2.07, "r²SCAN_gap_with_the_coupling_eV": 2.04, "valence_top_at": "Γ", "conduction_bottom_at": "zone-boundary point k = (0, 1, 0)", "valence_spin_splitting_meV": 0, "valence_spin_splitting_coefficient_α_eV_Å": 0, "conduction_spin_splitting_meV": 0, "conduction_spin_splitting_coefficient_α_eV_Å": 0}, "ground_state": {"method": "r²SCAN+rVV10", "program": "dft", "energy_above_hull_meV_per_atom": 27, "magnetic_order": "none"}, "notes_on_the_results": {"notes": ["Without the coupling, the valence edge at Γ has three levels within 142 meV. With it, the second pair of levels there lies 132 meV lower than the first, and the third 185 meV lower. The closest fit to one threefold level has a split-off energy of 92 meV. That doesn't count as a value, since unrelated levels can fit an energy so far under their spread by chance.", "Without the coupling, the conduction edge isn't a threefold level that lies clear of the other bands, so it gets no split-off energy."]}, "run_times": {"this_property": ["r²SCAN single point, 2 runs (12 atoms): 6 s (48 k-points) and 18 s (144 k-points) on 4 vCPUs.", "r²SCAN single point with band energies, 2 runs (12 atoms, 48 k-points): 8 s (bands at 8 k-points) and 19 s (bands at 52 k-points) on 4 vCPUs.", "r²SCAN+SOC single point with band energies (12 atoms, 48 k-points, with a search for the band edges over many further k-points): 21 s on 16 vCPUs (AMD EPYC).", "Together these used 9.0 vCPU-minutes."]}}